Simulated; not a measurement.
{"formula": "KSnH3", "space_group": "P2_1/m", "property": "band gap", "method": {"name": "HSE06, without phonons or spin–orbit coupling, but for the values that name the coupling", "program": "dft", "known_error": "In our tests on 150 semiconductors to which it gave 1 to 4 eV, HSE06 missed the measured gap by 0.3 eV on average, and was up to about 1 eV too narrow in ionic ones."}, "notes": ["HSE06's band edges were sought on its k-mesh, at points where the ground state's bands lie at or near their edges, and where its own levels pointed to a narrower gap. So a place that symmetry doesn't fix is usually taken from those bands, and is only rough.", "The change that spin–orbit coupling makes to the gap is from HSE06 made self-consistent with it.", "Coordinates of k are in the reciprocal axes of the conventional cell."], "caution": "The crystal's structure or ground state is in some doubt; see the notes after the results.", "structure": {"cell": {"a": 4.95, "b": 5.615, "c": 7.212, "beta": 107.3}, "sites": [["K", "2e", 0.155, 0.25, 0.2797], ["Sn", "2e", 0.3946, 0.25, 0.8349], ["H", "2e", 0.7516, 0.25, 0.8209], ["H", "4f", 0.2953, 0.0212, 0.6496]], "relaxed_in": "r²SCAN", "starting_structure": "a calculated one from the Alexandria database"}, "values": {"band_gap_eV": 2.61, "gap_type": "indirect", "valence_top_at": "Γ", "conduction_bottom_at": "near k = (0, 0.16, 0)", "least_direct_gap_eV": 2.66, "least_direct_gap_at": "near k = (0, 0.11, 0)", "band_gap_with_spin_orbit_eV": 2.6, "least_direct_gap_with_spin_orbit_eV": 2.65}, "ground_state": {"method": "r²SCAN", "program": "dft", "energy_above_hull_meV_per_atom": 46, "band_gap_eV": 2.23, "band_gap_with_spin_orbit_eV": 2.22, "magnetic_order": "none"}, "notes_on_the_results": {"notes": ["At their nearest, the two edges' k-points lie 0.17 Å⁻¹ apart.", "The remaining notes are on the crystal's structure and ground state.", "Another structure of this formula, one built by analogy with a form of KSiH₃, in space group Pnma, lies 8 meV per atom below the crystal."]}, "run_times": {"this_property": ["HSE06 single point with band energies, 2 runs (10 atoms): 5 s (54 k-points, bands at 5 k-points) and 9 s (24 k-points, bands at 2 k-points) on 16 vCPUs.", "HSE06+SOC single point with band energies (10 atoms, 24 k-points, bands at 2 k-points): 38 s on 16 vCPUs (Intel Xeon).", "Together these used 14 vCPU-minutes."]}}